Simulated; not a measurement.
{"formula": "Ti5Mn4Au", "space_group": "P4/mmm", "property": "vacancy", "of": {"defect": "Au vacancy", "charge": 0}, "method": {"name": "r²SCAN supercell, relaxed in a fixed cell", "program": "dft", "known_error": "In 25 pure metals the vacancy's energy was 0.3 eV from the measured one on average and up to 1.1 eV off; no alloy or metallic compound was checked, and of magnetic compounds only two oxides, whose O vacancies were 0.3 and 0.9 eV too high."}, "notes": ["It is in a ferrimagnetic supercell of 100 atoms that repeats every 9.6 Å.", "In the compound the chemical potential of Au is at most its element's, and wherever it is lower, the vacancy costs less by as much.", "The values leave out spin–orbit coupling.", "The remaining notes are on the crystal's structure and ground state.", "r²SCAN can give a metal moments that are too large, or that the real one lacks, and can choose the wrong order."], "caution": "The crystal's structure or ground state is in some doubt; see the notes after the results.", "values": {"formation_energy_with_its_atom_put_in_its_element_eV": 1.64, "the_same_with_no_atom_moved_eV": 1.89, "element_as": "fcc Au (space group Fm-3m)", "change_of_net_moment_muB": 0.5}, "structure": {"cell": {"a": 3.022, "c": 15.593}, "sites": [["Ti", "1a", 0, 0, 0], ["Ti", "2g", 0, 0, 0.1983], ["Ti", "2g", 0, 0, 0.3803], ["Mn", "2h", 0.5, 0.5, 0.0966], ["Mn", "2h", 0.5, 0.5, 0.2939], ["Au", "1d", 0.5, 0.5, 0.5]], "relaxed_in": "r²SCAN", "starting_structure": "a calculated one from the Alexandria database"}, "ground_state": {"method": "r²SCAN", "program": "dft", "energy_above_hull_meV_per_atom": 24, "magnetic_order": "ferrimagnetic", "kind_of_order_is_decided_in_this_method": false}, "notes_on_the_results": {"notes": ["Relaxing moves the nearest atoms: 8 Ti by 0.10 Å inwards; 4 Au by 0.01 Å outwards; 2 Mn by under 0.01 Å.", "A learned potential (PET-OMat) gave DFT its first guess, and found no other low minimum by pushing the atoms around this vacancy.", "The remaining notes are on the crystal's structure and ground state.", "The magnetic order is undecided, since the lowest states are too close to rank with confidence."]}, "run_times": {"this_property": ["The learned potential PET-OMat, relaxations of a supercell with a vacancy (99 atoms, 1 defect position): 24 s on 16 vCPUs (Intel Xeon).", "r²SCAN relaxation in a fixed cell, 2 runs (12 k-points, spin-polarised): 3.8 min (99 atoms, 4 steps) and 4.8 min (100 atoms, 5 steps) on 16 vCPUs (AMD EPYC).", "r²SCAN single point, 3 runs (spin-polarised): from 1.7 min (10 atoms, 1,080 k-points) to 16 min (99 atoms, 108 k-points) on 16 vCPUs, summing to 25 min.", "r²SCAN single point (10 atoms, 120 k-points, spin-polarised): 50 s on 4 vCPUs (Intel Xeon).", "Together these used 9.0 vCPU-hours.", "Its runs, timed or not, include those on the perfect crystal, but not any shared ones behind its element's energy."]}}